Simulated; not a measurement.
{"formula": "Sc3CSe2", "space_group": "Immm", "property": "orbital make-up of the electronic states", "method": {"name": "r²SCAN, with Löwdin's projections of the states", "program": "our DFT code", "known_error": "In our tests on 61 crystals, our DFT code and VASP agreed within 0.05 eV on a centre and 1 point on a share nine times in ten, but another choice of orbitals often changes a share by 10 to 60% of itself, and typically moves a centre by 0.1 eV, or by 0.3 for an early metal's d and 0.7 for a metal's p."}, "notes": ["Our DFT code projects the states on free atoms' orbitals, made orthogonal by Löwdin's method, and our own script averages over energy, so counts and shares are approximate.", "A shell's centre is the mean energy of the middle 80% of its filled states, over all its element's atoms, and its marks are the means around their 10% and 90% points. Its count includes its share of the bonds, so a formally empty shell has one too.", "Energies are from the Fermi level, and states are counted down to −17 eV. A shell may have gaps between its marks, so its centre is a mean and needn't be a level. Weight in a distant band can pull a mark far out, and the centre too.", "Densities of states are of both spins, and are converged to about 5%, except beside narrow peaks and in dips. Those at the Fermi level are averaged over about 0.1 eV, so beside a steep edge they take in its tail.", "The rest of the states lies in shells that aren't named, such as most elements' outer s, or in no orbital, as between the atoms. Most metals' empty p shells aren't projected on, so their neighbours' counts and shares take in part of that weight.", "The d shell of Sc is wide enough to take in part of the neighbours' states, so its weight in the filled states and at the Fermi level can be too high.", "These states are calculated without spin–orbit coupling, which would split Se 4p."], "caution": "The crystal's structure or ground state is in some doubt; see the notes after the results.", "values": {"filled_shells": {"Sc 3d": {"electrons_per_atom": 1.8, "centre_eV": -3.32, "lower_mark_eV": null, "upper_mark_eV": -0.5}, "C 2p": {"electrons_per_atom": 3.5, "centre_eV": -2.44, "lower_mark_eV": -3.7, "upper_mark_eV": -1.9}, "Se 4p": {"electrons_per_atom": 4.7, "centre_eV": -4.71, "lower_mark_eV": -6.2, "upper_mark_eV": -3.0}}, "states_at_the_fermi_level_per_eV_per_atom": 0.34, "mean_states_per_eV_per_atom_in_ranges_from_the_fermi_level": {"−1.5 to 0 eV": 0.11, "−0.3 to 0 eV": 0.28, "0 to 0.3 eV": 0.39, "0 to 1.5 eV": 0.55}, "shares_at_the_fermi_level_percent": {"Sc 3d": 88, "Se 4p": 5, "C 2p": 3, "the rest": 5}, "states_at_the_fermi_level_per_eV_per_atom_of_its_element": {"Sc 3d": 0.59, "C 2p": 0.056, "Se 4p": 0.051}}, "structure": {"cell": {"a": 3.554, "b": 5.204, "c": 11.532}, "sites": [["Sc", "2a", 0, 0, 0], ["Sc", "4i", 0, 0, 0.3709], ["C", "2d", 0.5, 0, 0.5], ["Se", "4j", 0.5, 0, 0.1749]], "relaxed_in": "r²SCAN", "starting_structure": "a calculated one from the Alexandria database"}, "ground_state": {"method": "r²SCAN", "program": "our DFT code", "energy_above_hull_meV_per_atom": 46, "magnetic_order": "none"}, "notes_on_the_results": {"notes": ["Part of Sc 3d lies far down, among the s bands, which pull its lower mark down to −8.9 eV, so that isn't given as a value.", "Within 1.5 eV of the Fermi level the density of states, per eV and atom and averaged over about 0.1 eV, is highest (0.88) at the upper end of that range. Within 1.5 eV of the Fermi level it is lowest (0.004) at −1.25 eV.", "The remaining notes are on the crystal's structure and ground state.", "Another structure of this formula, one built by analogy with a form of Sc₃PSe₂, in space group C2/m, lies 46 meV per atom below the crystal."]}, "run_times": {"this_property": ["Our DFT code, r²SCAN single point with density of states (6 atoms, 11×11×11 k-mesh, 19×19×19 k-mesh for the density of states): 36 s on 16 vCPUs (Intel Xeon)."]}}